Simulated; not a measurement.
{"formula": "C7H8N2O4", "space_group": "P-1", "property": "band gap", "method": {"name": "HSE06, without phonons or spin–orbit coupling, but for the values that name the coupling", "program": "dft", "known_error": ""}, "notes": ["Coordinates of k are in the reciprocal axes of the conventional cell."], "structure": {"cell": {"a": 7.432, "b": 7.397, "c": 8.222, "alpha": 71.98, "beta": 82.66, "gamma": 65.68}, "sites": [["C", "2i", 0.0716, 0.3731, 0.298], ["C", "2i", 0.1267, 0.6169, 0.7253], ["C", "2i", 0.166, 0.2843, 0.4476], ["C", "2i", 0.1857, 0.0948, 0.0236], ["C", "2i", 0.1902, 0.9418, 0.1691], ["C", "2i", 0.3665, 0.271, 0.4719], ["C", "2i", 0.3873, 0.7973, 0.9804], ["H", "2i", 0.0978, 0.2149, 0.5601], ["H", "2i", 0.1387, 0.4405, 0.1835], ["H", "2i", 0.1102, 0.2602, -0.0063], ["H", "2i", 0.1229, 0.9463, 0.2924], ["H", "2i", 0.3474, 0.6785, 0.6119], ["H", "2i", 0.3502, 0.0744, 0.7863], ["H", "2i", 0.3572, 0.6127, 0.2244], ["H", "2i", 0.4898, 0.6857, 0.9192], ["O", "2i", 0.2062, 0.5388, 0.8663], ["O", "2i", 0.2066, 0.6985, 0.5852], ["O", "2i", 0.4452, 0.1755, 0.6156], ["O", "2i", 0.449, 0.3572, 0.3442], ["N", "2i", 0.3096, 1.0005, 0.9082], ["N", "2i", 0.3162, 0.7586, 0.1384]], "relaxed_in": "r²SCAN+rVV10", "starting_structure": "a measured one from the Crystallography Open Database"}, "values": {"band_gap_eV": 3.72, "gap_type": "direct", "valence_top_at": "zone-boundary point k = (0.5, 0.5, 0.5)", "conduction_bottom_at": "zone-boundary point k = (0.5, 0.5, 0.5)", "least_direct_gap_eV": 3.72, "band_gap_with_spin_orbit_eV": 3.72}, "ground_state": {"method": "r²SCAN+rVV10", "program": "dft", "energy_above_hull_meV_per_atom": 203, "band_gap_eV": 2.79, "magnetic_order": "none"}, "notes_on_the_results": {"notes": ["Spin–orbit coupling doesn't change the gap in r²SCAN on this structure, and so is taken not to change HSE06's.", "The remaining notes are on the crystal's structure and ground state.", "Its volume ends 7% smaller than in the measured structure from which it began. The calculation leaves out thermal and zero-point expansion."]}, "run_times": {"this_property": ["HSE06 single point with band energies (42 atoms, 3×3×3 k-mesh, bands at 7 k-points): 22 s on 16 vCPUs (AMD EPYC).", "r²SCAN single point, 2 runs (42 atoms): 6 s (3×3×3 k-mesh) and 14 s (120 k-points) on 16 vCPUs (AMD EPYC).", "r²SCAN single point with band energies, 3 runs (42 atoms, 3×3×3 k-mesh): from 9 s (bands at 38 k-points) to 15 s (bands at 120 k-points) on 16 vCPUs (AMD EPYC), summing to 33 s.", "r²SCAN+SOC single point with band energies (42 atoms, 3×3×3 k-mesh, with a search for the band edges over many further k-points): 23 s on 16 vCPUs (Intel Xeon).", "Together these used 26 vCPU-minutes.", "Of these, the runs added for a study of the band edges with spin–orbit coupling (methods run: r²SCAN, r²SCAN+SOC) used 20 vCPU-minutes.", "A calculation may also rest on runs that weren't added for it."]}}